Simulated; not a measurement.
{"formula": "La2CoPdO6", "space_group": "R-3", "property": "refractive index and optical absorption", "method": {"name": "r²SCAN+U by independent particles, moved to HSE06's gap, without excitons, local fields, phonons or spin–orbit coupling", "program": "dft", "known_error": "We have no test on magnets, and in our tests on 54 other crystals with direct gaps over 1.2 eV, it missed the refractive index measured below the gap by 3% on average."}, "notes": ["In a magnet one shift for all transitions is crude, and those within an ion's own shell, which colour many such crystals, are missing. r²SCAN+U misplaces the f levels of La, so the transitions from or to them are unreliable.", "The onsets share the error of HSE06's gap. In our tests on 44 magnetic insulators of 3d metals, HSE06 missed the measured gap, mostly an edge of absorption, by 0.7 eV on average, and was usually too wide.", "The remaining notes are on the crystal's structure and ground state.", "In our tests on oxides, the gap in r²SCAN with a U missed measured ones by 0.5 eV on average, and was about as often too wide as too narrow.", "r²SCAN+U can choose the wrong magnetic order, or give one to a crystal that really has none."], "caution": "Some of these results are doubtful; see the notes after them.", "values": {"refractive_index_at_long_wavelengths": 2.65, "electronic_permittivity": 7.04, "refractive_index_at_589_nm": 3.05, "refractive_index_at_589_nm_by_polarisation": {"across c": 3.07, "along c": 3.01}, "birefringence_at_long_wavelengths": 0.071, "birefringence_at_589_nm": 0.062, "abbe_number": null, "onset_of_direct_absorption_at_1_per_μm_eV": 2.51, "onset_above_band_gap_eV": 0.16, "onset_of_direct_absorption_at_10_per_μm_eV": 2.68, "direct_absorption_at_589_nm_per_μm": 0, "efficiency_of_an_ideal_solar_cell_0.5_μm_thick_by_direct_absorption_percent": 11.6}, "structure": {"cell": {"a": 5.663, "c": 13.34}, "sites": [["La", "6c", 0, 0, 0.2508], ["Co", "3a", 0, 0, 0], ["Pd", "3b", 0, 0, 0.5], ["O", "18f", -0.0034, 0.4194, 0.7505]], "relaxed_in": "r²SCAN+U (U = 2.3 eV on Co)", "starting_structure": "a calculated one from the Alexandria database"}, "ground_state": {"method": "r²SCAN+U", "program": "dft", "energy_above_hull_meV_per_atom": 0, "magnetic_order": "antiferromagnetic"}, "notes_on_the_results": {"notes": ["Every transition is moved up by 0.75 eV, which makes the least direct gap 2.39 eV, as in HSE06. The band gap in HSE06 is 2.35 eV, and without phonons nothing is absorbed between the two.", "The transition across r²SCAN+U's least direct gap is forbidden or nearly so: its Kane energy 2|p|²/m is under 0.01 eV. No transition at that point up to 3.0 eV higher has a mean Kane energy of 1 eV.", "The polarisations' onsets lie close together: their spread, from where one reaches 1 per μm to where all do, is 0.06 eV.", "Up to 9 eV, the mean ε₂, smoothed by 0.1 eV, has peaks of 12 at 2.9 eV and 5.2 at 7.3 eV.", "The mean index rises by 0.7261 from 656 to 486 nm, for an Abbe number of 2.8, which doesn't count, since the crystal absorbs at or near those wavelengths.", "Sunlight (AM1.5G) offers 8.2 mA/cm² above the band gap of 2.35 eV, of which a film 500 nm thick on a mirror, with no reflection at its front, absorbs 6.2. With only the radiative loss of a perfect absorber with that gap, a film's efficiency would be 11.6%.", "The order of its spins splits polarisations that the given structure makes alike, so the spread of the onsets is unsure, and the birefringence may owe something to that order."]}, "run_times": {"this_property": ["HSE06 single point (20 atoms, 32 k-points, spin-polarised): 2.9 min on 16 vCPUs (AMD EPYC).", "r²SCAN+U single point with independent-particle optics (20 atoms, 200 k-points, 217 bands, k·p interpolation between the k-points, spin-polarised): 4.1 min on 16 vCPUs (AMD EPYC).", "r²SCAN+U single point with independent-particle optics (20 atoms, 200 k-points, 1 k-point for the optics, 96 empty bands, spin-polarised): 2.9 min on 16 vCPUs (AMD EPYC).", "Together these used 2.6 vCPU-hours."]}}